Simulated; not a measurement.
{"series": "HfO2 with n Ti on cation sites, in a cell of 32 formula units, as a (001) film at -2% strain", "what_changes": "the number n", "about": "These values are gathered from the members' own records, and the series may have further members that aren't given here. A pair of members is compared in the methods that have both. The methods disagree on it if two put it in opposite orders, each by more than any stated margin, and it's otherwise too close to tell if one is within that margin. Signs are counted likewise. A percentage is null where the mean size is within the margin. Agreement between methods doesn't show that they're right.", "quantities": [{"quantity": "the monoclinic (P2₁/c) phase's energy over that of the polar phase in the film's named orientation, in meV per formula unit", "methods_and_checks": ["DFT, from structures that the learned potential PET-MAD proposed. Each semilocal functional has its own relaxations, and any other method is a single point on those of r²SCAN+rVV10. A film is a bulk cell, strained from its own composition's stress-free polar phase. This phase takes its lowest orientation on that plane in r²SCAN+rVV10, while the polar one that it's set against isn't turned. The other methods mostly keep that orientation, which needn't be their lowest. The nearest checks against measurements follow, for r²SCAN+rVV10. The tetragonal phase's energy over the monoclinic's at 0 K, against the heats of that change in hot HfO2 and ZrO2: 28% too high on 2 values (mark 30%); the change is 98% off. This missed our marks. Whether the dopants with which one lab found a high remanent polarisation (Y, La, Sr, Ba, Nd, Sm and Er) favour polar over monoclinic HfO2, at 6.25%, more than those with a low one (Al, Ga, In, Mg, Co and Ni): 42 of 42 pairs go the right way. This met our marks. The order within either group wasn't tested. Which way HfO2's phases move with more Y, Sr, Ba, Mg or Ce, against experiment: 5 of 6 go the right way. This met our marks. The wrong one is Mg's."], "members": [{"member": "n = 0 (Hf32O64)", "r²SCAN+rVV10": -36.4, "r²SCAN": -52.6, "PBEsol": -51.6, "LDA": -40.5, "HSE06": -56.7, "RPA@r²SCAN": -33.0}, {"member": "n = 2 (Hf30Ti2O64)", "r²SCAN+rVV10": -41.5, "r²SCAN": -57.1, "PBEsol": -56.5, "LDA": -45.6, "HSE06": -62.3}, {"member": "n = 4 (Hf28Ti4O64)", "r²SCAN+rVV10": -45.0, "r²SCAN": -59.6, "PBEsol": -59.9, "LDA": -49.5, "HSE06": -65.7}], "agreement": {"margin": 2.0, "all methods": {"on_each_member's_sign": {"agree": 3, "disagree": 0}, "on_each_pair's_order": {"agree": 3, "disagree": 0}}, "r²SCAN against r²SCAN+rVV10": {"on_each_member's_sign": {"agree": 3, "disagree": 0}, "on_each_pair's_order": {"agree": 3, "disagree": 0}, "mean_difference": -15.5, "mean_absolute_difference_as_percent_of_the_mean_size": 37.8, "mean_absolute_difference_in_changes_between_members_as_percent_of_their_mean_size": 18.6}, "PBEsol against r²SCAN+rVV10": {"on_each_member's_sign": {"agree": 3, "disagree": 0}, "on_each_pair's_order": {"agree": 3, "disagree": 0}, "mean_difference": -15.0, "mean_absolute_difference_as_percent_of_the_mean_size": 36.7, "mean_absolute_difference_in_changes_between_members_as_percent_of_their_mean_size": 3.5}, "LDA against r²SCAN+rVV10": {"on_each_member's_sign": {"agree": 3, "disagree": 0}, "on_each_pair's_order": {"agree": 3, "disagree": 0}, "mean_difference": -4.23, "mean_absolute_difference_as_percent_of_the_mean_size": 10.3, "mean_absolute_difference_in_changes_between_members_as_percent_of_their_mean_size": 4.7}, "HSE06 against r²SCAN+rVV10": {"on_each_member's_sign": {"agree": 3, "disagree": 0}, "on_each_pair's_order": {"agree": 3, "disagree": 0}, "mean_difference": -20.6, "mean_absolute_difference_as_percent_of_the_mean_size": 50.3, "mean_absolute_difference_in_changes_between_members_as_percent_of_their_mean_size": 5.8}}}, {"quantity": "the tetragonal (P4₂/nmc) phase's energy over that of the polar phase in the film's named orientation, in meV per formula unit", "methods_and_checks": ["DFT, from structures that the learned potential PET-MAD proposed. Each semilocal functional has its own relaxations, and any other method is a single point on those of r²SCAN+rVV10. A film is a bulk cell, strained from its own composition's stress-free polar phase. This phase takes its lowest orientation on that plane in r²SCAN+rVV10, while the polar one that it's set against isn't turned. The other methods mostly keep that orientation, which needn't be their lowest. The nearest checks against measurements follow, for r²SCAN+rVV10. The tetragonal phase's energy over the monoclinic's at 0 K, against the heats of that change in hot HfO2 and ZrO2: 28% too high on 2 values (mark 30%); the change is 98% off. This missed our marks. Whether the dopants with which one lab found a high remanent polarisation (Y, La, Sr, Ba, Nd, Sm and Er) favour polar over monoclinic HfO2, at 6.25%, more than those with a low one (Al, Ga, In, Mg, Co and Ni): 42 of 42 pairs go the right way. This met our marks. The order within either group wasn't tested. Which way HfO2's phases move with more Y, Sr, Ba, Mg or Ce, against experiment: 5 of 6 go the right way. This met our marks. The wrong one is Mg's."], "members": [{"member": "n = 0 (Hf32O64)", "r²SCAN+rVV10": 74.9, "r²SCAN": 77.1, "PBEsol": 68.4, "LDA": 60.4, "HSE06": 61.9, "RPA@r²SCAN": 68.8}, {"member": "n = 2 (Hf30Ti2O64)", "note": "Its own record lists a doubt. The cell that is listed as tetragonal is so only on average. It has distorted with the cell's own period, and only 30% of the Hf and Zr that could have eight bonds keep them. An undistorted tetragonal phase would lie higher.", "r²SCAN+rVV10": 45.2, "r²SCAN": 40.0, "PBEsol": 38.9, "LDA": 43.5, "HSE06": 24.2}, {"member": "n = 4 (Hf28Ti4O64)", "note": "Its own record lists a doubt. The cell that is listed as tetragonal is so only on average. It has distorted with the cell's own period, and only 32% of the Hf and Zr that could have eight bonds keep them. An undistorted tetragonal phase would lie higher. In r²SCAN, the tetragonal phase relaxed to a structure nearer to the Pbcn phase.", "r²SCAN+rVV10": 24.6, "PBEsol": 19.7, "LDA": 27.0, "HSE06": -2.7}], "agreement": {"margin": 2.0, "all methods": {"on_each_member's_sign": {"agree": 2, "disagree": 1}, "on_each_pair's_order": {"agree": 3, "disagree": 0}}, "PBEsol against r²SCAN+rVV10": {"on_each_member's_sign": {"agree": 3, "disagree": 0}, "on_each_pair's_order": {"agree": 3, "disagree": 0}, "mean_difference": -5.9, "mean_absolute_difference_as_percent_of_the_mean_size": 12.2, "mean_absolute_difference_in_changes_between_members_as_percent_of_their_mean_size": 3.2}, "LDA against r²SCAN+rVV10": {"on_each_member's_sign": {"agree": 3, "disagree": 0}, "on_each_pair's_order": {"agree": 3, "disagree": 0}, "mean_difference": -4.6, "mean_absolute_difference_as_percent_of_the_mean_size": 12.9, "mean_absolute_difference_in_changes_between_members_as_percent_of_their_mean_size": 33.6}, "HSE06 against r²SCAN+rVV10": {"on_each_member's_sign": {"agree": 2, "disagree": 1}, "on_each_pair's_order": {"agree": 3, "disagree": 0}, "mean_difference": -20.4, "mean_absolute_difference_as_percent_of_the_mean_size": 42.4, "mean_absolute_difference_in_changes_between_members_as_percent_of_their_mean_size": 28.4}, "r²SCAN against r²SCAN+rVV10": {"on_each_member's_sign": {"agree": 2, "disagree": 0}, "on_each_pair's_order": {"agree": 1, "disagree": 0}, "mean_difference": -1.5, "mean_absolute_difference_as_percent_of_the_mean_size": 6.2, "mean_absolute_difference_in_changes_between_members_as_percent_of_their_mean_size": 24.9}}}, {"quantity": "the best-oriented polar phase's energy over that of the polar phase in the film's named orientation, in meV per formula unit", "methods_and_checks": ["DFT, from structures that the learned potential PET-MAD proposed. Each semilocal functional has its own relaxations, and any other method is a single point on those of r²SCAN+rVV10. A film is a bulk cell, strained from its own composition's stress-free polar phase. This phase takes its lowest orientation on that plane in r²SCAN+rVV10, while the polar one that it's set against isn't turned. The other methods mostly keep that orientation, which needn't be their lowest. The nearest checks against measurements follow, for r²SCAN+rVV10. The tetragonal phase's energy over the monoclinic's at 0 K, against the heats of that change in hot HfO2 and ZrO2: 28% too high on 2 values (mark 30%); the change is 98% off. This missed our marks. Whether the dopants with which one lab found a high remanent polarisation (Y, La, Sr, Ba, Nd, Sm and Er) favour polar over monoclinic HfO2, at 6.25%, more than those with a low one (Al, Ga, In, Mg, Co and Ni): 42 of 42 pairs go the right way. This met our marks. The order within either group wasn't tested. Which way HfO2's phases move with more Y, Sr, Ba, Mg or Ce, against experiment: 5 of 6 go the right way. This met our marks. The wrong one is Mg's."], "members": [{"member": "n = 0 (Hf32O64)", "r²SCAN+rVV10": -24.0, "r²SCAN": -22.9, "PBEsol": -22.9, "LDA": -24.3, "HSE06": -34.7, "RPA@r²SCAN": -24.8}, {"member": "n = 2 (Hf30Ti2O64)", "r²SCAN+rVV10": -21.4, "r²SCAN": -18.5, "PBEsol": -20.6, "LDA": -22.8, "HSE06": -32.4}, {"member": "n = 4 (Hf28Ti4O64)", "r²SCAN+rVV10": -19.3, "r²SCAN": -14.3, "PBEsol": -18.8, "LDA": -21.8, "HSE06": -31.2}], "agreement": {"margin": 2.0, "all methods": {"on_each_member's_sign": {"agree": 3, "disagree": 0}, "on_each_pair's_order": {"agree": 1, "disagree": 0, "too_close_to_tell": 2}}, "r²SCAN against r²SCAN+rVV10": {"on_each_member's_sign": {"agree": 3, "disagree": 0}, "on_each_pair's_order": {"agree": 3, "disagree": 0}, "mean_difference": 3.0, "mean_absolute_difference_as_percent_of_the_mean_size": 13.9, "mean_absolute_difference_in_changes_between_members_as_percent_of_their_mean_size": 83.0}, "PBEsol against r²SCAN+rVV10": {"on_each_member's_sign": {"agree": 3, "disagree": 0}, "on_each_pair's_order": {"agree": 2, "disagree": 0, "too_close_to_tell": 1}, "mean_difference": 0.8, "mean_absolute_difference_as_percent_of_the_mean_size": 3.7, "mean_absolute_difference_in_changes_between_members_as_percent_of_their_mean_size": 12.8}, "LDA against r²SCAN+rVV10": {"on_each_member's_sign": {"agree": 3, "disagree": 0}, "on_each_pair's_order": {"agree": 1, "disagree": 0, "too_close_to_tell": 2}, "mean_difference": -1.4, "mean_absolute_difference_as_percent_of_the_mean_size": 6.5, "mean_absolute_difference_in_changes_between_members_as_percent_of_their_mean_size": 46.8}, "HSE06 against r²SCAN+rVV10": {"on_each_member's_sign": {"agree": 3, "disagree": 0}, "on_each_pair's_order": {"agree": 2, "disagree": 0, "too_close_to_tell": 1}, "mean_difference": -11.2, "mean_absolute_difference_as_percent_of_the_mean_size": 51.9, "mean_absolute_difference_in_changes_between_members_as_percent_of_their_mean_size": 25.5}}}, {"quantity": "the polar phase's gap, in eV", "methods_and_checks": ["DFT, from structures that the learned potential PET-MAD proposed. Each semilocal functional has its own relaxations, and any other method is a single point on those of r²SCAN+rVV10. A film is a bulk cell, strained from its own composition's stress-free polar phase. The gap counts a defect's level. The nearest checks against measurements follow. The HSE06 gap, against a film of Hf0.5Zr0.5O2: 6% too high on 1 value (mark 10%). This met our marks."], "members": [{"member": "n = 0 (Hf32O64)", "r²SCAN+rVV10": 4.96, "r²SCAN": 4.97, "PBEsol": 4.35, "LDA": 4.32, "HSE06": 6.13, "G₀W₀@r²SCAN": 6.52}, {"member": "n = 2 (Hf30Ti2O64)", "r²SCAN+rVV10": 3.41, "r²SCAN": 3.4, "PBEsol": 3.02, "LDA": 3.03, "HSE06": 4.71}, {"member": "n = 4 (Hf28Ti4O64)", "r²SCAN+rVV10": 3.34, "r²SCAN": 3.34, "PBEsol": 2.95, "LDA": 2.95, "HSE06": 4.62}], "agreement": {"margin": 0.03, "all methods": {"on_each_member's_sign": {"agree": 3, "disagree": 0}, "on_each_pair's_order": {"agree": 3, "disagree": 0}}, "r²SCAN against r²SCAN+rVV10": {"on_each_member's_sign": {"agree": 3, "disagree": 0}, "on_each_pair's_order": {"agree": 3, "disagree": 0}, "mean_difference": 0.0, "mean_absolute_difference_as_percent_of_the_mean_size": 0.2, "mean_absolute_difference_in_changes_between_members_as_percent_of_their_mean_size": 1.2}, "PBEsol against r²SCAN+rVV10": {"on_each_member's_sign": {"agree": 3, "disagree": 0}, "on_each_pair's_order": {"agree": 3, "disagree": 0}, "mean_difference": -0.463, "mean_absolute_difference_as_percent_of_the_mean_size": 11.9, "mean_absolute_difference_in_changes_between_members_as_percent_of_their_mean_size": 13.6}, "LDA against r²SCAN+rVV10": {"on_each_member's_sign": {"agree": 3, "disagree": 0}, "on_each_pair's_order": {"agree": 3, "disagree": 0}, "mean_difference": -0.47, "mean_absolute_difference_as_percent_of_the_mean_size": 12.0, "mean_absolute_difference_in_changes_between_members_as_percent_of_their_mean_size": 16.0}, "HSE06 against r²SCAN+rVV10": {"on_each_member's_sign": {"agree": 3, "disagree": 0}, "on_each_pair's_order": {"agree": 3, "disagree": 0}, "mean_difference": 1.25, "mean_absolute_difference_as_percent_of_the_mean_size": 32.0, "mean_absolute_difference_in_changes_between_members_as_percent_of_their_mean_size": 8.0}}}, {"quantity": "the barrier to uniform reversal by the tetragonal structure, in meV per formula unit", "methods_and_checks": ["DFT, from structures that the learned potential PET-MAD proposed. Each semilocal functional has its own relaxations, and any other method is a single point on those of r²SCAN+rVV10. A film is a bulk cell, strained from its own composition's stress-free polar phase. A barrier is its top over the starting state, so it leaves out the larger climb from any lower structure on the way. Barriers have no measured values. The nearest checks against measurements follow, for r²SCAN+rVV10. The steepest slope of a uniform reversal's energy against its polarisation, on the route where it's least, against the coercive fields along c of (111) HfO2 films with Ce, Y or Zr: 7.7 times as large on 5 values (mark 50%). This missed our marks. Films switch by nuclei and moving walls."], "members": [{"member": "n = 0 (Hf32O64)", "r²SCAN+rVV10": 90.6, "r²SCAN": 90.0, "PBEsol": 83.0, "LDA": 80.6, "HSE06": 81.9, "RPA@r²SCAN": 85.4}, {"member": "n = 2 (Hf30Ti2O64)", "r²SCAN+rVV10": 94.5, "r²SCAN": 92.9, "PBEsol": 86.7, "LDA": 84.9, "HSE06": 86.1}, {"member": "n = 4 (Hf28Ti4O64)", "r²SCAN+rVV10": 97.2, "r²SCAN": 91.2, "PBEsol": 90.5, "LDA": 98.3, "HSE06": 85.8}], "agreement": {"margin": 2.0, "all methods": {"on_each_member's_sign": {"agree": 3, "disagree": 0}, "on_each_pair's_order": {"agree": 1, "disagree": 0, "too_close_to_tell": 2}}, "r²SCAN against r²SCAN+rVV10": {"on_each_member's_sign": {"agree": 3, "disagree": 0}, "on_each_pair's_order": {"agree": 1, "disagree": 0, "too_close_to_tell": 2}, "mean_difference": -2.73, "mean_absolute_difference_as_percent_of_the_mean_size": 2.9, "mean_absolute_difference_in_changes_between_members_as_percent_of_their_mean_size": 81.8}, "PBEsol against r²SCAN+rVV10": {"on_each_member's_sign": {"agree": 3, "disagree": 0}, "on_each_pair's_order": {"agree": 3, "disagree": 0}, "mean_difference": -7.37, "mean_absolute_difference_as_percent_of_the_mean_size": 7.8, "mean_absolute_difference_in_changes_between_members_as_percent_of_their_mean_size": 16.7}, "LDA against r²SCAN+rVV10": {"on_each_member's_sign": {"agree": 3, "disagree": 0}, "on_each_pair's_order": {"agree": 3, "disagree": 0}, "mean_difference": -6.17, "mean_absolute_difference_as_percent_of_the_mean_size": 7.3, "mean_absolute_difference_in_changes_between_members_as_percent_of_their_mean_size": 168.2}, "HSE06 against r²SCAN+rVV10": {"on_each_member's_sign": {"agree": 3, "disagree": 0}, "on_each_pair's_order": {"agree": 2, "disagree": 0, "too_close_to_tell": 1}, "mean_difference": -9.5, "mean_absolute_difference_as_percent_of_the_mean_size": 10.1, "mean_absolute_difference_in_changes_between_members_as_percent_of_their_mean_size": 45.5}}}, {"quantity": "the barrier to uniform reversal across the cation planes, in meV per formula unit", "methods_and_checks": ["DFT, from structures that the learned potential PET-MAD proposed. Each semilocal functional has its own relaxations, and any other method is a single point on those of r²SCAN+rVV10. A film is a bulk cell, strained from its own composition's stress-free polar phase. A barrier is its top over the starting state, so it leaves out the larger climb from any lower structure on the way. Barriers have no measured values. The nearest checks against measurements follow, for r²SCAN+rVV10. The steepest slope of a uniform reversal's energy against its polarisation, on the route where it's least, against the coercive fields along c of (111) HfO2 films with Ce, Y or Zr: 7.7 times as large on 5 values (mark 50%). This missed our marks. Films switch by nuclei and moving walls."], "members": [{"member": "n = 0 (Hf32O64)", "note": "Its own record lists a doubt. In LDA the band across the cation planes settled on another way than in r²SCAN+rVV10, so its top (142.1 meV per formula unit) isn't counted as this route's barrier.", "r²SCAN+rVV10": 164.6, "r²SCAN": 173.9, "PBEsol": 168.0, "HSE06": 188.9, "RPA@r²SCAN": 181.8}, {"member": "n = 2 (Hf30Ti2O64)", "r²SCAN+rVV10": 131.3, "r²SCAN": 143.6, "PBEsol": 130.1, "LDA": 127.6, "HSE06": 149.3}, {"member": "n = 4 (Hf28Ti4O64)", "r²SCAN+rVV10": 120.1, "r²SCAN": 129.3, "PBEsol": 119.3, "LDA": 119.4, "HSE06": 135.8}], "agreement": {"margin": 2.0, "all methods": {"on_each_member's_sign": {"agree": 3, "disagree": 0}, "on_each_pair's_order": {"agree": 3, "disagree": 0}}, "r²SCAN against r²SCAN+rVV10": {"on_each_member's_sign": {"agree": 3, "disagree": 0}, "on_each_pair's_order": {"agree": 3, "disagree": 0}, "mean_difference": 10.3, "mean_absolute_difference_as_percent_of_the_mean_size": 7.4, "mean_absolute_difference_in_changes_between_members_as_percent_of_their_mean_size": 7.0}, "PBEsol against r²SCAN+rVV10": {"on_each_member's_sign": {"agree": 3, "disagree": 0}, "on_each_pair's_order": {"agree": 3, "disagree": 0}, "mean_difference": 0.467, "mean_absolute_difference_as_percent_of_the_mean_size": 1.3, "mean_absolute_difference_in_changes_between_members_as_percent_of_their_mean_size": 10.3}, "HSE06 against r²SCAN+rVV10": {"on_each_member's_sign": {"agree": 3, "disagree": 0}, "on_each_pair's_order": {"agree": 3, "disagree": 0}, "mean_difference": 19.3, "mean_absolute_difference_as_percent_of_the_mean_size": 13.9, "mean_absolute_difference_in_changes_between_members_as_percent_of_their_mean_size": 19.3}, "LDA against r²SCAN+rVV10": {"on_each_member's_sign": {"agree": 2, "disagree": 0}, "on_each_pair's_order": {"agree": 1, "disagree": 0}, "mean_difference": -2.2, "mean_absolute_difference_as_percent_of_the_mean_size": 1.8, "mean_absolute_difference_in_changes_between_members_as_percent_of_their_mean_size": 26.8}}}, {"quantity": "the barrier on the lowest free path found, in meV per formula unit", "methods_and_checks": ["DFT, from structures that the learned potential PET-MAD proposed. Each semilocal functional has its own relaxations, and any other method is a single point on those of r²SCAN+rVV10. A film is a bulk cell, strained from its own composition's stress-free polar phase. A barrier is its top over the starting state, so it leaves out the larger climb from any lower structure on the way. On a free path the rows of atoms needn't reverse in step, so its barrier depends on the cell's size. The main method is r²SCAN+rVV10. The other methods have only the saddle that is highest in the main one. Barriers have no measured values. The nearest checks against measurements follow, for r²SCAN+rVV10. The steepest slope of a uniform reversal's energy against its polarisation, on the route where it's least, against the coercive fields along c of (111) HfO2 films with Ce, Y or Zr: 7.7 times as large on 5 values (mark 50%). This missed our marks. Films switch by nuclei and moving walls."], "members": [{"member": "n = 0 (Hf32O64)", "r²SCAN+rVV10": 33.2, "r²SCAN": 34.0, "PBEsol": 32.2, "LDA": 34.0, "HSE06": 36.1}, {"member": "n = 2 (Hf30Ti2O64)", "note": "Its own record lists a doubt. In PET-MAD the free path passes through a structure 58 meV per formula unit below both polar states. The barrier that is given counts from the start, and the climb out of that structure is larger.", "r²SCAN+rVV10": 31.9, "r²SCAN": 31.8, "PBEsol": 29.0, "LDA": 31.9, "HSE06": 33.9}, {"member": "n = 4 (Hf28Ti4O64)", "note": "Its own record lists a doubt. In PET-MAD the free path passes through a structure 66 meV per formula unit below both polar states. The barrier that is given counts from the start, and the climb out of that structure is larger.", "r²SCAN+rVV10": 23.8, "r²SCAN": 23.6, "PBEsol": 21.0, "LDA": 24.0, "HSE06": 24.7}], "agreement": {"margin": 2.0, "all methods": {"on_each_member's_sign": {"agree": 3, "disagree": 0}, "on_each_pair's_order": {"agree": 2, "disagree": 0, "too_close_to_tell": 1}}, "r²SCAN against r²SCAN+rVV10": {"on_each_member's_sign": {"agree": 3, "disagree": 0}, "on_each_pair's_order": {"agree": 2, "disagree": 0, "too_close_to_tell": 1}, "mean_difference": 0.167, "mean_absolute_difference_as_percent_of_the_mean_size": 1.2, "mean_absolute_difference_in_changes_between_members_as_percent_of_their_mean_size": 10.6}, "PBEsol against r²SCAN+rVV10": {"on_each_member's_sign": {"agree": 3, "disagree": 0}, "on_each_pair's_order": {"agree": 2, "disagree": 0, "too_close_to_tell": 1}, "mean_difference": -2.23, "mean_absolute_difference_as_percent_of_the_mean_size": 7.5, "mean_absolute_difference_in_changes_between_members_as_percent_of_their_mean_size": 20.2}, "LDA against r²SCAN+rVV10": {"on_each_member's_sign": {"agree": 3, "disagree": 0}, "on_each_pair's_order": {"agree": 2, "disagree": 0, "too_close_to_tell": 1}, "mean_difference": 0.333, "mean_absolute_difference_as_percent_of_the_mean_size": 1.1, "mean_absolute_difference_in_changes_between_members_as_percent_of_their_mean_size": 8.5}, "HSE06 against r²SCAN+rVV10": {"on_each_member's_sign": {"agree": 3, "disagree": 0}, "on_each_pair's_order": {"agree": 2, "disagree": 0, "too_close_to_tell": 1}, "mean_difference": 1.93, "mean_absolute_difference_as_percent_of_the_mean_size": 6.5, "mean_absolute_difference_in_changes_between_members_as_percent_of_their_mean_size": 21.3}}}, {"quantity": "the polarisation that reverses by the tetragonal structure, in μC/cm²", "methods_and_checks": ["DFT, from structures that the learned potential PET-MAD proposed. Each semilocal functional has its own relaxations, and any other method is a single point on those of r²SCAN+rVV10. A film is a bulk cell, strained from its own composition's stress-free polar phase. The nearest checks against measurements follow, for r²SCAN+rVV10. The polarisation by the tetragonal route, against spontaneous ones inferred from Y-doped HfO2 films: 12% off on 3 values (mark 20%). This met our marks. That polarisation, against √3 times the remanent one of (111) HfO2 films with Ce, Y or Zr: 2.1 times as large on 5 values (mark 20%); the changes are 46% off; 2 of 2 go the right way. This missed our marks. A remanent value counts only the part of a film that is polar and switches."], "members": [{"member": "n = 0 (Hf32O64)", "r²SCAN+rVV10": 60.4, "r²SCAN": 58.7, "PBEsol": 60.4, "LDA": 62.2}, {"member": "n = 2 (Hf30Ti2O64)", "r²SCAN+rVV10": 61.6, "r²SCAN": 59.5, "PBEsol": 61.6, "LDA": 63.6}, {"member": "n = 4 (Hf28Ti4O64)", "r²SCAN+rVV10": 62.9, "r²SCAN": 60.5, "PBEsol": 63.1, "LDA": 65.1}], "agreement": {"margin": 0.3, "all methods": {"on_each_member's_sign": {"agree": 3, "disagree": 0}, "on_each_pair's_order": {"agree": 3, "disagree": 0}}, "r²SCAN against r²SCAN+rVV10": {"on_each_member's_sign": {"agree": 3, "disagree": 0}, "on_each_pair's_order": {"agree": 3, "disagree": 0}, "mean_difference": -2.07, "mean_absolute_difference_as_percent_of_the_mean_size": 3.4, "mean_absolute_difference_in_changes_between_members_as_percent_of_their_mean_size": 28.0}, "PBEsol against r²SCAN+rVV10": {"on_each_member's_sign": {"agree": 3, "disagree": 0}, "on_each_pair's_order": {"agree": 3, "disagree": 0}, "mean_difference": 0.0667, "mean_absolute_difference_as_percent_of_the_mean_size": 0.1, "mean_absolute_difference_in_changes_between_members_as_percent_of_their_mean_size": 8.0}, "LDA against r²SCAN+rVV10": {"on_each_member's_sign": {"agree": 3, "disagree": 0}, "on_each_pair's_order": {"agree": 3, "disagree": 0}, "mean_difference": 2.0, "mean_absolute_difference_as_percent_of_the_mean_size": 3.2, "mean_absolute_difference_in_changes_between_members_as_percent_of_their_mean_size": 16.0}}}, {"quantity": "the polarisation that reverses across the cation planes, in μC/cm²", "methods_and_checks": ["DFT, from structures that the learned potential PET-MAD proposed. Each semilocal functional has its own relaxations, and any other method is a single point on those of r²SCAN+rVV10. A film is a bulk cell, strained from its own composition's stress-free polar phase. The nearest checks against measurements follow, for r²SCAN+rVV10. The polarisation by the tetragonal route, against spontaneous ones inferred from Y-doped HfO2 films: 12% off on 3 values (mark 20%). This met our marks. That polarisation, against √3 times the remanent one of (111) HfO2 films with Ce, Y or Zr: 2.1 times as large on 5 values (mark 20%); the changes are 46% off; 2 of 2 go the right way. This missed our marks. A remanent value counts only the part of a film that is polar and switches."], "members": [{"member": "n = 0 (Hf32O64)", "r²SCAN+rVV10": 66.7, "r²SCAN": 67.8, "PBEsol": 66.7, "LDA": 67.1}, {"member": "n = 2 (Hf30Ti2O64)", "r²SCAN+rVV10": 66.3, "r²SCAN": 67.6, "PBEsol": 66.3, "LDA": 66.6}, {"member": "n = 4 (Hf28Ti4O64)", "r²SCAN+rVV10": 66.0, "r²SCAN": 67.6, "PBEsol": 66.0, "LDA": 66.2}], "agreement": {"margin": 0.3, "all methods": {"on_each_member's_sign": {"agree": 3, "disagree": 0}, "on_each_pair's_order": {"agree": 0, "disagree": 0, "too_close_to_tell": 3}}, "r²SCAN against r²SCAN+rVV10": {"on_each_member's_sign": {"agree": 3, "disagree": 0}, "on_each_pair's_order": {"agree": 0, "disagree": 0, "too_close_to_tell": 3}, "mean_difference": 1.33, "mean_absolute_difference_as_percent_of_the_mean_size": 2.0, "mean_absolute_difference_in_changes_between_members_as_percent_of_their_mean_size": 71.4}, "PBEsol against r²SCAN+rVV10": {"on_each_member's_sign": {"agree": 3, "disagree": 0}, "on_each_pair's_order": {"agree": 2, "disagree": 0, "too_close_to_tell": 1}, "mean_difference": 0.0, "mean_absolute_difference_as_percent_of_the_mean_size": 0.0, "mean_absolute_difference_in_changes_between_members_as_percent_of_their_mean_size": 0.0}, "LDA against r²SCAN+rVV10": {"on_each_member's_sign": {"agree": 3, "disagree": 0}, "on_each_pair's_order": {"agree": 2, "disagree": 0, "too_close_to_tell": 1}, "mean_difference": 0.3, "mean_absolute_difference_as_percent_of_the_mean_size": 0.5, "mean_absolute_difference_in_changes_between_members_as_percent_of_their_mean_size": 28.6}}}]}